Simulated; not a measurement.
{"formula": "Ba2CoWO6", "space_group": "Fm-3m", "property": "lattice thermal conductivity", "of": {"temperature_K": 600}, "method": {"name": "the phonons' Boltzmann equation with three-phonon, four-phonon and isotope scattering but none by spins, and wave-like tunnelling between branches, on forces from r²SCAN+U", "program": "The DFT code, phono3py 4.13 and FourPhonon 1.3, with our own scripts for the force constants", "known_error": "In our test of r²SCAN near 300 K on 44 crystals that are bonded in three dimensions, it lay typically 13% above single crystals' measured values and 50% above polycrystals', and one in ten was off by a factor of 2. None of those was a metal or a magnet, or held hydrogen."}, "notes": ["The conductivity is a mean over directions, for the perfect lattice as it is at 0 K, whether or not that survives to this temperature.", "The force constants were fitted to the forces in 26 randomly displaced supercells, with Born charges found by perturbation theory with PBEsol+U, on the crystal as relaxed in that, with a U of 3.32 eV on Co and 6.2 eV on W.", "The strongest bonds set the cubic forces' share, which says little of a loosely held atom.", "The carriers' medians are weighted by the heat that each mode carries, and that of the free path needn't be the product of the other two. These medians follow whichever modes still carry the heat, so more scattering can raise them.", "Branches are counted from the lowest at each wavevector.", "The phonons' mesh has 729 wavevectors, and a listed mode's share of the heat is that of all its equivalent wavevectors together. The modes nearest Γ also stand for the longer waves that the mesh misses, so their shares, and those of the lowest frequencies, depend on the mesh.", "Tunnelling between branches is in the conductivity, and is left out of the shares of the heat and of the medians.", "The grains' walls are taken to scatter every phonon.", "The heat capacity and the diffusivity too are the vibrations' alone.", "Wavevectors q are in the reciprocal axes of the conventional cell.", "The values leave out spin–orbit coupling.", "The remaining notes are on the crystal's structure and ground state.", "In our tests on oxides, the gap in r²SCAN with a U missed measured ones by 0.5 eV on average, and was about as often too wide as too narrow.", "r²SCAN+U can choose the wrong magnetic order, or give one to a crystal that really has none."], "values": {"conductivity_W_per_m_K": 3.0, "isotopically_pure_conductivity_W_per_m_K": 3.0, "conductivity_in_100_nm_grains_W_per_m_K": 2.5, "frequency_below_which_heat_is_carried_in_100_nm_grains_cm-1": {"50%": 79, "90%": 395}, "percent_of_heat_by_the_lowest_three_branches_in_100_nm_grains": 58, "lattice_thermal_diffusivity_mm2_per_s": 1.0, "isochoric_heat_capacity_MJ_per_m3_K": 2.91, "heat_carriers": {"median_free_path_nm": 10, "median_speed_km_per_s": 2.6, "median_lifetime_ps": 4.0, "percent_of_heat_capacity_that_carries_half_the_heat": 1.2}, "frequency_below_which_heat_is_carried_cm-1": {"50%": 74, "90%": 362}, "percent_of_heat_by_frequency_cm-1": {"0 to 50": 34, "50 to 100": 29, "100 to 150": 11, "150 to 200": 6, "200 to 250": 3, "250 to 300": 2, "300 to 350": 4, "350 to 400": 3, "400 to 450": 3, "over 450": 5}, "percent_of_heat_by_branch": {"1": 18, "2": 20, "3": 27, "4": 1, "5": 2, "6": 2, "7 to 30": 29}, "modes_that_carry_the_most_heat": [{"branch": 3, "at": "q = (1/9, 1/9, 1/9)", "equivalent_wavevectors": 8, "frequency_cm-1": 45, "speed_km_per_s": 5.6, "lifetime_ps": 12, "percent_of_heat": 8.9}, {"branch": 3, "at": "q = (1/3, 1/9, 1/9)", "equivalent_wavevectors": 24, "frequency_cm-1": 79, "speed_km_per_s": 4.7, "lifetime_ps": 4.8, "percent_of_heat": 5.3}, {"branch": 3, "at": "q = (2/9, 2/9, 0)", "equivalent_wavevectors": 12, "frequency_cm-1": 70, "speed_km_per_s": 5.0, "lifetime_ps": 7.1, "percent_of_heat": 4.8}, {"branch": 2, "at": "q = (2/9, 0, 0)", "equivalent_wavevectors": 6, "frequency_cm-1": 30, "speed_km_per_s": 3.2, "lifetime_ps": 27, "percent_of_heat": 4.5}, {"branch": 1, "at": "q = (2/9, 0, 0)", "equivalent_wavevectors": 6, "frequency_cm-1": 30, "speed_km_per_s": 3.2, "lifetime_ps": 27, "percent_of_heat": 4.5}, {"branch": 3, "at": "q = (2/9, 0, 0)", "equivalent_wavevectors": 6, "frequency_cm-1": 46, "speed_km_per_s": 5.0, "lifetime_ps": 6.2, "percent_of_heat": 2.5}, {"branch": 3, "at": "q = (2/9, 2/9, 2/9)", "equivalent_wavevectors": 8, "frequency_cm-1": 86, "speed_km_per_s": 4.6, "lifetime_ps": 7.3, "percent_of_heat": 2.5}, {"branch": 2, "at": "q = (2/9, 2/9, 0)", "equivalent_wavevectors": 12, "frequency_cm-1": 42, "speed_km_per_s": 3.0, "lifetime_ps": 9.7, "percent_of_heat": 2.5}], "heat_capacity_weighted_anharmonic_linewidth_percent_of_frequency": 3.9, "cubic_forces_at_classical_thermal_displacements_percent_of_harmonic": 23, "four_phonon_percent_of_heat_carrying_phonons_scattering": 15, "tunnelling_percent_of_conductivity": 14}, "structure": {"cell": {"a": 8.126}, "sites": [["Ba", "8c", 0.25, 0.25, 0.25], ["Co", "4a", 0, 0, 0], ["W", "4b", 0.5, 0.5, 0.5], ["O", "24e", 0.2627, 0, 0]], "relaxed_in": "r²SCAN+U (U = 2.3 eV on Co and 3 eV on W)", "starting_structure": "a measured one from the Crystallography Open Database"}, "ground_state": {"method": "r²SCAN+U", "program": "dft", "energy_above_hull_meV_per_atom": 0, "magnetic_order": "antiferromagnetic"}, "notes_on_the_results": {"notes": ["The forces are those of the antiferromagnetic state that was calculated, at 0 K. Its spins or orbitals then have less symmetry than the crystal, so the fit averages the force constants over their domains, and misses the harmonic forces by 2.4%. Heat that the spins carry is left out, and so is their scattering of phonons. That scattering would lower the lattice's part, above all where the spins are disordered. In our test at 300 K, MnF₂, MnO and MnTe, and NiO and Fe₂O₃ with a U, came out at 0.7 to 1.4 times their measured conductivities, but Cr₂O₃ at 3.4 times.", "The conductivity would be 16% higher without four-phonon scattering, and unchanged in the relaxation-time approximation.", "Our own correction for the longest sound waves, which phono3py's mesh samples poorly, gives 11% of the conductivity.", "Tunnelling isn't calculated again for the mean values without four-phonon scattering, with one isotope of each element and in grains, but is held at 0.42 W/(m K).", "By the fitted force constants, the lowest optical mode at Γ is 120 cm⁻¹, with 100% of its kinetic energy on Ba; and the lowest mode of the waves that double the cell, at L, is 76 cm⁻¹, moving the atoms mostly across the wavevector, with 58% of its kinetic energy on Ba, 31% on W and 11% on O.", "A separate calculation of its harmonic spectrum, by frozen waves, found no imaginary mode at its own wavevectors."]}, "run_times": {"this_property": ["Drawing of randomly displaced supercells: 1 s on 4 vCPUs (AMD EPYC).", "r²SCAN+U single point, 30 runs (spin-polarised): from 42 s (60 atoms, 2×2×2 k-mesh) to 10 min (100 atoms, 2×2×2 k-mesh) on 16 vCPUs (AMD EPYC), summing to 71 min.", "PBEsol+U single point, 4 runs (20 atoms, spin-polarised): from 11 s (24 k-points, light settings) to 22 s (32 k-points) on 4 vCPUs (AMD EPYC), summing to 67 s.", "PBEsol+U search for the lowest filling of the orbitals, 2 runs (20 atoms, 15 k-points, spin-polarised, light settings): 9 to 72 s each on 4 vCPUs (AMD EPYC).", "PBEsol+U relaxation, 2 runs (20 atoms, spin-polarised): 18 s (32 k-points, 7 steps) and 21 s (160 k-points, 2 steps) on 16 vCPUs (AMD EPYC).", "PBEsol+U single point with band energies, 4 runs (20 atoms, 160 k-points, spin-polarised): from 23 s (bands at 10 k-points) to 27 s (bands at 91 k-points) on 16 vCPUs (AMD EPYC), summing to 99 s.", "PBEsol+U DFPT permittivity and Born charges with their ground state (20 atoms, 64 k-points, 64-point k-mesh for the field's response in a reduced basis, spin-polarised): 3.6 min on 16 vCPUs (AMD EPYC).", "phono3py and FourPhonon, phonon Boltzmann transport with three-phonon scattering and randomly sampled four-phonon processes, after a fit of force constants to given forces (10 atoms, 729 three-phonon q-points): 50 s on 16 vCPUs (AMD EPYC).", "Together these used 21 vCPU-hours."]}}